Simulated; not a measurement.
{"material": "amorphous Mg₀.₆Ba₀.₄O₁ on Si", "family": "amorphous insulators on silicon, germanium and other cubic channels", "design": {"channel": "Si", "host": "Mg", "guest": "Ba", "share": 0.4, "nitrogen": 0}, "what": "one periodic stack of amorphous Mg₀.₆Ba₀.₄O₁ and Si(001), with two interfaces", "formula": "Ba24Mg36O76Si88", "method": "A stack is periodic, with two abrupt interfaces on Si(001), and has no native oxide, interlayer, hydrogen or fixed charge. The insulator has just enough extra anions to take the electrons of the faces' cut bonds. The insulator was melted and quenched between the faces by the learned potential PET-MAD, with every mass set to 25 u, under restraints that keep the channel whole, its back bonds free of anions, the anions apart and the film unpolarised. Then r²SCAN relaxed it for up to about eight steps at one k-point, with the channel's inner planes held, and lined up the two sides by the potentials at their atoms. The insulator's edges are medians over 6 cells of the glass alone, which PET-MAD quenched and r²SCAN relaxed. They are from PBE0 with 1/ε∞ of exact exchange, in one snapshot of PET-MAD's zero-point and 300 K vibrations. The channel's edges are HSE06's at r²SCAN's lattice, with the valence edge raised as spin–orbit coupling raises r²SCAN's. The code is our DFT code, but for the channel's lattice and spin–orbit shift and the glass's ε∞, which are VASP's.", "check_against_measurements": {"summary": "This method failed its check, against internal photoemission from one group on 12 channels and photoemission from seven groups on silicon. Between channels, a change in the insulator's conduction edge over the channel's valence edge was 0.68 eV off (root mean square), where 0.5 was allowed and predicting no change gives 0.70. A change of insulator was 0.69 eV off for electrons, against 0.64, and 0.87 for holes, against 0.92. Without silica, both were about twice as far off as predicting no change. Against internal photoemission, the conduction edges of insulators other than silica lay 0.5 eV too low on silicon, on average, and 0.5 eV too high on germanium. Barriers for holes were 0.7 eV too high on average, and Al₂O₃'s and HfO₂'s on silicon 0.9 to 2.3 eV too high. Nine of the alloy channels weren't compared, SiGe among them. The channel's gap, which the barrier for electrons subtracts, is unchecked, as are the density, the permittivity and the bonds.", "properties": {}}, "caveats": ["The potential feels no long-range field, and it sets where the ions near the interface end up, and so the interface's dipole. Melting eight pairs again in r²SCAN moved their mean barriers by up to 0.7 eV, and the standard errors leave that out.", "A stack has a gap if r²SCAN gives it over 0.3 eV at its one k-point. The others are averaged in, and the mean is unsound if they are the majority.", "By our own rule, a cell is partly crystallised if its cations' strongest Bragg peak is over half a perfect crystal's. Glassy ones have 0.15 to 0.4 of it, and some lie between.", "The hybrid's gaps of these glasses can miss those of real films by about 2 eV either way. Silica's is 9.9 eV against a measured 8.9 (Afanas'ev and Stesmans, 2000)."], "against_photoemission": "This very pair wasn't compared. In the check's MgO on Si, the insulator's conduction edge over the channel's valence edge is 0.80 eV below one group's measured value, and the barrier for holes is 0.31 eV above what follows from that group's gap of the insulator. This design may miss by another amount.", "this_stack": {"electron_barrier_ev": 0.847, "hole_barrier_ev": 2.935, "r2scan_gap_at_one_k_point_ev": 0.959}, "mean_of_all_stacks": {"electron_barrier_ev": 1.052, "hole_barrier_ev": 2.729, "percent_with_a_gap": 90.0}, "partly_crystallised": false, "strongest_bragg_peak_of_the_cations": 0.168, "mean_atom_of_the_channel_faces": {"bonds_to_insulator_anions": 2.062, "bonds_to_insulator_cations": 0.188, "bonds_along_the_face": 0.0, "share_with_under_four_bonds": 0.0}, "largest_force_left_ev_angstrom": 0.106, "quench_ps": 13.8, "structure_from_learned_potential": {"lattice_angstrom": [[10.88, 0.0, 0.0], [0.0, 10.88, 0.0], [0.0, 0.0, 34.594]], "sites_fractional": [["Si", 0.0158, 0.0119, 0.3901], ["Si", 0.2247, 0.2232, 0.3941], ["Si", 0.9652, 0.4728, 0.3931], ["Si", 0.268, 0.7692, 0.3878], ["Si", 0.4692, 0.9888, 0.3945], ["Si", 0.7776, 0.2511, 0.3962], ["Si", 0.5345, 0.5317, 0.3987], ["Si", 0.7305, 0.7548, 0.4095], ["Si", 0.1213, 0.3734, 0.3557], ["Si", 0.3693, 0.127, 0.3539], ["Si", 0.1268, 0.8766, 0.3504], ["Si", 0.3843, 0.621, 0.3551], ["Si", 0.6329, 0.3758, 0.3593], ["Si", 0.8798, 0.1254, 0.3516], ["Si", 0.6288, 0.8795, 0.3586], ["Si", 0.86, 0.6285, 0.3566], ["Si", 0.0026, 0.252, 0.3135], ["Si", 0.251, 0.0022, 0.3127], ["Si", 0.995, 0.7439, 0.3156], ["Si", 0.2506, 0.4992, 0.3162], ["Si", 0.5028, 0.2547, 0.3173], ["Si", 0.7483, 0.9995, 0.3155], ["Si", 0.5061, 0.7532, 0.3161], ["Si", 0.7501, 0.4987, 0.3153], ["Si", 0.125, 0.125, 0.2752], ["Si", 0.375, 0.375, 0.2752], ["Si", 0.125, 0.625, 0.2752], ["Si", 0.375, 0.875, 0.2752], ["Si", 0.625, 0.125, 0.2752], ["Si", 0.875, 0.375, 0.2752], ["Si", 0.625, 0.625, 0.2752], ["Si", 0.875, 0.875, 0.2752], ["Si", 0.0, 0.0, 0.2359], ["Si", 0.25, 0.25, 0.2359], ["Si", 0.0, 0.5, 0.2359], ["Si", 0.25, 0.75, 0.2359], ["Si", 0.5, 0.0, 0.2359], ["Si", 0.75, 0.25, 0.2359], ["Si", 0.5, 0.5, 0.2359], ["Si", 0.75, 0.75, 0.2359], ["Si", 0.125, 0.375, 0.1966], ["Si", 0.375, 0.125, 0.1966], ["Si", 0.125, 0.875, 0.1966], ["Si", 0.375, 0.625, 0.1966], ["Si", 0.625, 0.375, 0.1966], ["Si", 0.875, 0.125, 0.1966], ["Si", 0.625, 0.875, 0.1966], ["Si", 0.875, 0.625, 0.1966], ["Si", 0.0, 0.25, 0.1572], ["Si", 0.25, 0.0, 0.1572], ["Si", 0.0, 0.75, 0.1572], ["Si", 0.25, 0.5, 0.1572], ["Si", 0.5, 0.25, 0.1572], ["Si", 0.75, 0.0, 0.1572], ["Si", 0.5, 0.75, 0.1572], ["Si", 0.75, 0.5, 0.1572], ["Si", 0.125, 0.125, 0.1179], ["Si", 0.375, 0.375, 0.1179], ["Si", 0.125, 0.625, 0.1179], ["Si", 0.375, 0.875, 0.1179], ["Si", 0.625, 0.125, 0.1179], ["Si", 0.875, 0.375, 0.1179], ["Si", 0.625, 0.625, 0.1179], ["Si", 0.875, 0.875, 0.1179], ["Si", 0.9983, 0.003, 0.0764], ["Si", 0.2481, 0.2521, 0.0772], ["Si", 0.0018, 0.4991, 0.0807], ["Si", 0.2478, 0.7537, 0.0764], ["Si", 0.4982, 0.0018, 0.08], ["Si", 0.7496, 0.2496, 0.078], ["Si", 0.4934, 0.5054, 0.0772], ["Si", 0.7458, 0.7548, 0.0791], ["Si", 0.1196, 0.3788, 0.0384], ["Si", 0.3766, 0.124, 0.0397], ["Si", 0.1224, 0.8808, 0.0354], ["Si", 0.3729, 0.6311, 0.0344], ["Si", 0.62, 0.3774, 0.0401], ["Si", 0.8719, 0.1258, 0.0358], ["Si", 0.6208, 0.8812, 0.0398], ["Si", 0.8797, 0.6302, 0.0445], ["Si", 0.9698, 0.2818, 0.9985], ["Si", 0.2715, 0.9883, 0.9977], ["Si", 0.0066, 0.734, 0.9999], ["Si", 0.2166, 0.5239, 0.9976], ["Si", 0.5195, 0.2295, 0.0009], ["Si", 0.7246, 0.0162, 0.9976], ["Si", 0.4841, 0.7866, 0.9962], ["Si", 0.7644, 0.4974, 0.007], ["O", 0.5, 0.0874, 0.8955], ["O", 0.2508, 0.4528, 0.5998], ["O", 0.6895, 0.8511, 0.4481], ["O", 0.841, 0.7984, 0.5347], ["Ba", 0.3095, 0.6447, 0.6904], ["O", 0.3734, 0.8675, 0.407], ["Mg", 0.8804, 0.1974, 0.5237], ["O", 0.7223, 0.5741, 0.9692], ["O", 0.7529, 0.954, 0.9564], ["Mg", 0.8798, 0.9511, 0.5626], ["Ba", 0.723, 0.5378, 0.8427], ["Mg", 0.6745, 0.6107, 0.6852], ["O", 0.0874, 0.7607, 0.4953], ["O", 0.4855, 0.4793, 0.4401], ["Ba", 0.1342, 0.987, 0.7387], ["Mg", 0.2439, 0.4092, 0.9021], ["Mg", 0.4924, 0.8383, 0.627], ["Mg", 0.6771, 0.0324, 0.7953], ["Ba", 0.2473, 0.4854, 0.4565], ["O", 0.98, 0.1802, 0.7361], ["O", 0.8631, 0.3904, 0.9912], ["O", 0.8951, 0.8594, 0.616], ["Ba", 0.7371, 0.9416, 0.6591], ["O", 0.912, 0.9102, 0.7111], ["O", 0.2486, 0.0555, 0.8087], ["Ba", 0.5565, 0.2577, 0.4766], ["O", 0.707, 0.4269, 0.6838], ["Ba", 0.2253, 0.3511, 0.7642], ["O", 0.63, 0.1328, 0.9882], ["O", 0.0245, 0.5125, 0.4348], ["Mg", 0.375, 0.1533, 0.9279], ["O", 0.0822, 0.6754, 0.7262], ["Ba", 0.9247, 0.5336, 0.929], ["Mg", 0.9223, 0.409, 0.4774], ["O", 0.3254, 0.8097, 0.6052], ["O", 0.7575, 0.7357, 0.8897], ["O", 0.6368, 0.6449, 0.5141], ["Mg", 0.7527, 0.5145, 0.5317], ["O", 0.4033, 0.4532, 0.7238], ["O", 0.362, 0.7602, 0.8443], ["O", 0.1144, 0.1207, 0.4065], ["Ba", 0.464, 0.1938, 0.8341], ["Mg", 0.3479, 0.8993, 0.8071], ["O", 0.228, 0.5405, 0.7996], ["O", 0.5438, 0.7144, 0.6626], ["Mg", 0.7468, 0.7683, 0.9466], ["O", 0.3991, 0.759, 0.4869], ["O", 0.5205, 0.4852, 0.8092], ["O", 0.7405, 0.5883, 0.5855], ["O", 0.9788, 0.3671, 0.6319], ["Ba", 0.5217, 0.8691, 0.7321], ["Mg", 0.0775, 0.8244, 0.6049], ["Ba", 0.8677, 0.2685, 0.7976], ["Mg", 0.7808, 0.7204, 0.4868], ["O", 0.031, 0.6492, 0.5911], ["Mg", 0.9854, 0.6842, 0.5357], ["O", 0.259, 0.471, 0.9565], ["Mg", 0.0382, 0.9347, 0.5061], ["Mg", 0.0049, 0.3149, 0.8752], ["O", 0.8359, 0.3713, 0.8809], ["O", 0.2632, 0.1072, 0.6143], ["O", 0.5195, 0.9562, 0.805], ["O", 0.1925, 0.7189, 0.4253], ["Mg", 0.8559, 0.0447, 0.7412], ["Mg", 0.082, 0.4863, 0.6072], ["Ba", 0.0326, 0.1262, 0.6248], ["Ba", 0.5685, 0.2553, 0.7009], ["Ba", 0.8632, 0.7243, 0.7635], ["O", 0.014, 0.1218, 0.8797], ["O", 0.0695, 0.9497, 0.5636], ["O", 0.9545, 0.9526, 0.4277], ["Ba", 0.7503, 0.3536, 0.6114], ["O", 0.6156, 0.6521, 0.4142], ["O", 0.1292, 0.8725, 0.6595], ["O", 0.369, 0.523, 0.8846], ["O", 0.0365, 0.2751, 0.497], ["O", 0.4609, 0.2762, 0.9607], ["Ba", 0.7324, 0.1727, 0.9066], ["O", 0.8501, 0.7074, 0.4338], ["O", 0.0864, 0.3068, 0.8234], ["O", 0.2662, 0.2584, 0.438], ["O", 0.6388, 0.6562, 0.7405], ["O", 0.442, 0.9777, 0.661], ["O", 0.6881, 0.1621, 0.8337], ["Ba", 0.3269, 0.9576, 0.5466], ["Ba", 0.9283, 0.4433, 0.7023], ["Ba", 0.5461, 0.8654, 0.8793], ["O", 0.9313, 0.7624, 0.961], ["O", 0.1116, 0.6299, 0.9857], ["O", 0.4793, 0.1426, 0.5614], ["Mg", 0.642, 0.0824, 0.5801], ["O", 0.0568, 0.7221, 0.8242], ["Mg", 0.5282, 0.5275, 0.7561], ["O", 0.3696, 0.8795, 0.9849], ["Mg", 0.1728, 0.6975, 0.7776], ["O", 0.3007, 0.8155, 0.7574], ["O", 0.8219, 0.1239, 0.5769], ["Mg", 0.1317, 0.1549, 0.4655], ["O", 0.8969, 0.5693, 0.503], ["O", 0.0911, 0.4818, 0.8819], ["O", 0.6792, 0.0798, 0.7382], ["O", 0.7388, 0.1703, 0.4336], ["Mg", 0.8045, 0.0059, 0.4537], ["O", 0.1945, 0.9993, 0.4853], ["O", 0.6118, 0.1675, 0.6329], ["Mg", 0.0599, 0.5194, 0.8247], ["Mg", 0.5109, 0.8554, 0.4557], ["Mg", 0.1135, 0.1407, 0.9267], ["O", 0.5009, 0.0305, 0.4385], ["Mg", 0.4907, 0.5949, 0.4876], ["O", 0.8708, 0.3636, 0.4126], ["Ba", 0.2032, 0.7014, 0.8898], ["O", 0.239, 0.0577, 0.9572], ["O", 0.7697, 0.3421, 0.5136], ["O", 0.9018, 0.5019, 0.7944], ["Ba", 0.4971, 0.5128, 0.9446], ["Mg", 0.4428, 0.1191, 0.6209], ["O", 0.6135, 0.8941, 0.5876], ["O", 0.5513, 0.7543, 0.9558], ["Mg", 0.3809, 0.5747, 0.8308], ["O", 0.8433, 0.9592, 0.7931], ["Ba", 0.2789, 0.2867, 0.5535], ["Ba", 0.3985, 0.5995, 0.5769], ["Mg", 0.0191, 0.69, 0.4476], ["Mg", 0.9951, 0.7776, 0.6849], ["Mg", 0.2376, 0.8257, 0.4699], ["Ba", 0.927, 0.8948, 0.8566], ["O", 0.2448, 0.229, 0.8947], ["O", 0.0121, 0.2514, 0.955], ["O", 0.8532, 0.6602, 0.6731], ["O", 0.3938, 0.4652, 0.5163], ["Mg", 0.688, 0.7497, 0.5603], ["Mg", 0.8649, 0.6765, 0.6163], ["Mg", 0.277, 0.9452, 0.6413], ["Mg", 0.1579, 0.1546, 0.8449], ["O", 0.8845, 0.0318, 0.5034]]}, "structure_after_r2scan": {"lattice_angstrom": [[10.88, 0.0, 0.0], [0.0, 10.88, 0.0], [0.0, 0.0, 34.594]], "sites_fractional": [["Si", 0.019, 0.0098, 0.3896], ["Si", 0.2224, 0.2247, 0.3936], ["Si", 0.9675, 0.4748, 0.3924], ["Si", 0.2725, 0.7697, 0.3865], ["Si", 0.4707, 0.991, 0.3932], ["Si", 0.7806, 0.2513, 0.3947], ["Si", 0.5311, 0.5334, 0.398], ["Si", 0.7337, 0.7511, 0.4066], ["Si", 0.1211, 0.3747, 0.3553], ["Si", 0.3678, 0.129, 0.3537], ["Si", 0.1288, 0.8756, 0.3497], ["Si", 0.3855, 0.6213, 0.354], ["Si", 0.6317, 0.3755, 0.3596], ["Si", 0.8817, 0.1235, 0.3511], ["Si", 0.6294, 0.8819, 0.3586], ["Si", 0.8595, 0.6293, 0.3564], ["Si", 0.0033, 0.2516, 0.3132], ["Si", 0.2514, 0.0026, 0.3124], ["Si", 0.995, 0.7434, 0.3153], ["Si", 0.2508, 0.4994, 0.3157], ["Si", 0.5026, 0.255, 0.3169], ["Si", 0.7484, 0.9996, 0.3149], ["Si", 0.5077, 0.7548, 0.3157], ["Si", 0.7502, 0.4985, 0.3152], ["Si", 0.125, 0.125, 0.2752], ["Si", 0.375, 0.375, 0.2752], ["Si", 0.125, 0.625, 0.2752], ["Si", 0.375, 0.875, 0.2752], ["Si", 0.625, 0.125, 0.2752], ["Si", 0.875, 0.375, 0.2752], ["Si", 0.625, 0.625, 0.2752], ["Si", 0.875, 0.875, 0.2752], ["Si", 0.0, 0.0, 0.2359], ["Si", 0.25, 0.25, 0.2359], ["Si", 0.0, 0.5, 0.2359], ["Si", 0.25, 0.75, 0.2359], ["Si", 0.5, 0.0, 0.2359], ["Si", 0.75, 0.25, 0.2359], ["Si", 0.5, 0.5, 0.2359], ["Si", 0.75, 0.75, 0.2359], ["Si", 0.125, 0.375, 0.1966], ["Si", 0.375, 0.125, 0.1966], ["Si", 0.125, 0.875, 0.1966], ["Si", 0.375, 0.625, 0.1966], ["Si", 0.625, 0.375, 0.1966], ["Si", 0.875, 0.125, 0.1966], ["Si", 0.625, 0.875, 0.1966], ["Si", 0.875, 0.625, 0.1966], ["Si", 0.0, 0.25, 0.1572], ["Si", 0.25, 0.0, 0.1572], ["Si", 0.0, 0.75, 0.1572], ["Si", 0.25, 0.5, 0.1572], ["Si", 0.5, 0.25, 0.1572], ["Si", 0.75, 0.0, 0.1572], ["Si", 0.5, 0.75, 0.1572], ["Si", 0.75, 0.5, 0.1572], ["Si", 0.125, 0.125, 0.1179], ["Si", 0.375, 0.375, 0.1179], ["Si", 0.125, 0.625, 0.1179], ["Si", 0.375, 0.875, 0.1179], ["Si", 0.625, 0.125, 0.1179], ["Si", 0.875, 0.375, 0.1179], ["Si", 0.625, 0.625, 0.1179], ["Si", 0.875, 0.875, 0.1179], ["Si", 0.9989, 0.002, 0.0767], ["Si", 0.2489, 0.2513, 0.0774], ["Si", 0.0024, 0.4985, 0.0805], ["Si", 0.2482, 0.7525, 0.0765], ["Si", 0.4988, 0.0011, 0.0799], ["Si", 0.7504, 0.2484, 0.0778], ["Si", 0.4942, 0.504, 0.0774], ["Si", 0.7473, 0.7532, 0.0792], ["Si", 0.1204, 0.3765, 0.0383], ["Si", 0.3766, 0.1233, 0.0396], ["Si", 0.1223, 0.8793, 0.0356], ["Si", 0.3735, 0.6292, 0.0348], ["Si", 0.6194, 0.3755, 0.04], ["Si", 0.8725, 0.1229, 0.0357], ["Si", 0.6216, 0.8785, 0.0401], ["Si", 0.8792, 0.6283, 0.044], ["Si", 0.9706, 0.279, 0.9989], ["Si", 0.2734, 0.9848, 0.9984], ["Si", 0.0081, 0.7316, 0.9999], ["Si", 0.2178, 0.5222, 0.9982], ["Si", 0.5211, 0.2261, 0.0006], ["Si", 0.7242, 0.0128, 0.9979], ["Si", 0.4847, 0.7831, 0.9971], ["Si", 0.7646, 0.4939, 0.0069], ["O", 0.5011, 0.0829, 0.8958], ["O", 0.2693, 0.4669, 0.6117], ["O", 0.6932, 0.8483, 0.4466], ["O", 0.8427, 0.7949, 0.5326], ["Ba", 0.3153, 0.6021, 0.6819], ["O", 0.3775, 0.868, 0.4059], ["Mg", 0.8793, 0.1951, 0.5219], ["O", 0.726, 0.5686, 0.968], ["O", 0.7539, 0.9495, 0.9567], ["Mg", 0.8791, 0.9484, 0.5606], ["Ba", 0.7254, 0.5313, 0.8448], ["Mg", 0.6789, 0.5971, 0.684], ["O", 0.0888, 0.7572, 0.4938], ["O", 0.4792, 0.4842, 0.4397], ["Ba", 0.1433, 0.9837, 0.7394], ["Mg", 0.2476, 0.4023, 0.9029], ["Mg", 0.5016, 0.8267, 0.6272], ["Mg", 0.6815, 0.0173, 0.7955], ["Ba", 0.2423, 0.4833, 0.4598], ["O", 0.9847, 0.1704, 0.7367], ["O", 0.8617, 0.3848, 0.9915], ["O", 0.8895, 0.852, 0.6134], ["Ba", 0.7462, 0.9308, 0.6612], ["O", 0.9258, 0.897, 0.7122], ["O", 0.2541, 0.0523, 0.809], ["Ba", 0.5582, 0.2593, 0.4701], ["O", 0.7168, 0.4152, 0.6839], ["Ba", 0.2295, 0.3383, 0.7657], ["O", 0.6311, 0.1297, 0.9875], ["O", 0.0265, 0.5164, 0.4339], ["Mg", 0.376, 0.1479, 0.9285], ["O", 0.0904, 0.6461, 0.7238], ["Ba", 0.9343, 0.5235, 0.9315], ["Mg", 0.9199, 0.4071, 0.4759], ["O", 0.3406, 0.7999, 0.6029], ["O", 0.7578, 0.7336, 0.8896], ["O", 0.6362, 0.6422, 0.5137], ["Mg", 0.7493, 0.5078, 0.5309], ["O", 0.4124, 0.4316, 0.7235], ["O", 0.3673, 0.7509, 0.845], ["O", 0.1135, 0.1212, 0.4065], ["Ba", 0.4697, 0.1834, 0.834], ["Mg", 0.3485, 0.8908, 0.8084], ["O", 0.2334, 0.5295, 0.8001], ["O", 0.5406, 0.6843, 0.6578], ["Mg", 0.7498, 0.7622, 0.9473], ["O", 0.4024, 0.7637, 0.4864], ["O", 0.5262, 0.4757, 0.8089], ["O", 0.7359, 0.5807, 0.5851], ["O", 0.9914, 0.361, 0.631], ["Ba", 0.516, 0.854, 0.7327], ["Mg", 0.0689, 0.8166, 0.6032], ["Ba", 0.8694, 0.2607, 0.7981], ["Mg", 0.7799, 0.714, 0.4849], ["O", 0.0287, 0.6412, 0.5891], ["Mg", 0.9845, 0.6786, 0.5334], ["O", 0.2591, 0.4707, 0.9566], ["Mg", 0.0408, 0.9319, 0.5054], ["Mg", 0.0068, 0.3081, 0.8759], ["O", 0.8379, 0.3645, 0.8819], ["O", 0.2689, 0.0945, 0.6178], ["O", 0.5201, 0.948, 0.8044], ["O", 0.1976, 0.7193, 0.4242], ["Mg", 0.8641, 0.031, 0.7424], ["Mg", 0.0935, 0.4871, 0.6086], ["Ba", 0.0376, 0.1128, 0.6242], ["Ba", 0.5783, 0.2446, 0.7029], ["Ba", 0.8667, 0.7129, 0.7641], ["O", 0.0158, 0.1125, 0.8805], ["O", 0.0698, 0.9455, 0.5633], ["O", 0.9604, 0.9444, 0.4268], ["Ba", 0.761, 0.3446, 0.6122], ["O", 0.6155, 0.6515, 0.4127], ["O", 0.1301, 0.8551, 0.6564], ["O", 0.3752, 0.5123, 0.8849], ["O", 0.0341, 0.2747, 0.4958], ["O", 0.4627, 0.2726, 0.9602], ["Ba", 0.7363, 0.1632, 0.9072], ["O", 0.8507, 0.7015, 0.4327], ["O", 0.0867, 0.2975, 0.8238], ["O", 0.2665, 0.2607, 0.4373], ["O", 0.6393, 0.6475, 0.7386], ["O", 0.4467, 0.9583, 0.6626], ["O", 0.6948, 0.1469, 0.8341], ["Ba", 0.3315, 0.9508, 0.5464], ["Ba", 0.9389, 0.4353, 0.7033], ["Ba", 0.5469, 0.8598, 0.8815], ["O", 0.9353, 0.7582, 0.9602], ["O", 0.1143, 0.6289, 0.9863], ["O", 0.4805, 0.1348, 0.5657], ["Mg", 0.6461, 0.0757, 0.5816], ["O", 0.0604, 0.7123, 0.8225], ["Mg", 0.5315, 0.5172, 0.7557], ["O", 0.3725, 0.8778, 0.9851], ["Mg", 0.1776, 0.6831, 0.7757], ["O", 0.298, 0.8107, 0.7589], ["O", 0.8239, 0.1213, 0.5758], ["Mg", 0.1341, 0.1551, 0.4659], ["O", 0.893, 0.5627, 0.5028], ["O", 0.0946, 0.4745, 0.882], ["O", 0.6872, 0.0641, 0.7382], ["O", 0.7449, 0.1685, 0.4322], ["Mg", 0.8077, 0.0008, 0.4521], ["O", 0.1969, 0.9982, 0.4851], ["O", 0.6194, 0.1538, 0.6353], ["Mg", 0.0633, 0.5119, 0.8249], ["Mg", 0.5151, 0.8549, 0.454], ["Mg", 0.1137, 0.136, 0.9277], ["O", 0.5037, 0.0327, 0.4373], ["Mg", 0.487, 0.5971, 0.4882], ["O", 0.8731, 0.3646, 0.4114], ["Ba", 0.2074, 0.692, 0.8897], ["O", 0.2393, 0.0518, 0.9574], ["O", 0.7651, 0.3367, 0.5113], ["O", 0.9034, 0.4932, 0.795], ["Ba", 0.4985, 0.5088, 0.9465], ["Mg", 0.4495, 0.1015, 0.6244], ["O", 0.619, 0.8883, 0.5879], ["O", 0.5518, 0.7491, 0.9566], ["Mg", 0.3865, 0.5653, 0.8312], ["O", 0.8469, 0.9427, 0.7936], ["Ba", 0.3012, 0.2911, 0.5618], ["Ba", 0.4349, 0.5937, 0.5813], ["Mg", 0.0222, 0.6995, 0.4435], ["Mg", 0.0058, 0.7606, 0.6858], ["Mg", 0.2407, 0.8261, 0.4689], ["Ba", 0.9289, 0.884, 0.858], ["O", 0.245, 0.2225, 0.895], ["O", 0.0142, 0.2521, 0.955], ["O", 0.8567, 0.6528, 0.6722], ["O", 0.3956, 0.4667, 0.5192], ["Mg", 0.6933, 0.7471, 0.5592], ["Mg", 0.8638, 0.6675, 0.6155], ["Mg", 0.2816, 0.9249, 0.6406], ["Mg", 0.1605, 0.1471, 0.846], ["O", 0.8869, 0.0288, 0.5022]]}, "definitions": "The barrier for holes is the channel's valence edge less the insulator's, and that for electrons is the insulator's conduction edge less the channel's. By our own rule, the glass's valence edge passes over one filled level for every 20 anions, which in oxides usually puts it 0.2 to 0.7 eV under the highest, and with nitrogen can put it further. Its conduction edge passes over up to as many empty levels that are spread over fewer than ten atoms.", "run_times": ["r²SCAN and HSE06 on the channel's crystal in our DFT code (8 atoms): 26 s on 16 vCPUs (Intel Xeon).", "melt, quench and vibrations of the glass with PET-MAD, 6 runs (110 atoms): 2,483 to 2,905 s each on 4 vCPUs (AMD EPYC).", "r²SCAN relaxation of the glass in our DFT code, 6 runs (110 atoms): 106 to 374 s each on 16 vCPUs (AMD EPYC, Intel Xeon).", "levels of the glass in our DFT code, once with HSE06 and twice with dielectric-dependent PBE0, 6 runs (110 atoms): 576 to 788 s each on 16 vCPUs (AMD EPYC, Intel Xeon).", "melt and quench of the insulator on the channel with PET-MAD, 10 runs (224 atoms): 533 to 1,401 s each on 16 vCPUs (AMD EPYC, Intel Xeon).", "r²SCAN relaxation of the stack in our DFT code, 10 runs (224 atoms): 156 to 349 s each on 16 vCPUs (AMD EPYC, Intel Xeon)."]}